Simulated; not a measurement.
{"property": "capture of carriers at a defect's level", "host": "wurtzite AlN", "formula": "AlN", "space_group": "P6_3mc", "defect": "Sc on a site of Al next to Zr on a site of Al", "symbol": "Sc_Al–Zr_Al", "level": "(0/-1)", "series": ["Capture at the levels of Sc_Al–Zr_Al in wurtzite AlN", "Capture at the (0/-1) level of Sc_Al in wurtzite AlN, alone and with a neighbouring defect", "Capture at the (0/-1) level of Zr_Al in wurtzite AlN, alone and with a neighbouring defect"], "method": "Every value is calculated by DFT, and not measured, in our plane-wave PAW DFT code. Each is under its method's name: the screened hybrid HSE06; DD-r²SCAN, which is r²SCAN with a share of 1/ε∞ = 0.236 of unscreened exact exchange; the middle-range hybrid HISS; or plain r²SCAN, whose gap is too narrow. The cell has 160 sites, on r²SCAN's lattice, with one mean-value k-point and smooth cutoffs centred on 480 eV (HSE06 and HISS) and 510 eV (DD-r²SCAN and r²SCAN). Each charge's start came from a search of many sites, shapes and spins in r²SCAN and HSE06, on an earlier build. HSE06 relaxed those starts. To find two states that a downhill path joins, one charge's structure is then given the other charge and relaxed. Each method relaxed both states at those spins, and followed each along the line through the minima, with closed shells kept unpolarised. Lower electronic states were searched for at both minima's structures, and not at the other points. The points take a looser SCF tolerance than the default, which moved a test's energy by under 0.2 meV. Where the carrier leaves its orbital on the defect, the difference of the two curves is extended as a straight line. Levels have Kumagai and Oba's correction (Phys. Rev. B 89, 195205), and count from that method's own band edges. The ions beyond the cell are added, as a second vibration that a point charge displaces, to the relaxation energies, Huang–Rhys factors, light, barriers and cross-sections. Cross-sections follow Alkauskas, Yan and Van de Walle (Phys. Rev. B 90, 075202), on each method's anharmonic curves. All take HSE06's electron–phonon coupling with the bands within 26 meV of the edge, uncorrected for the cell's charge, and a point charge's Sommerfeld factor at HSE06's harmonic mean mass. That analysis is by our own code. There is no spin–orbit coupling, dispersion term, vibrational entropy or narrowing of the gap by vibrations.", "lab_check": {"result": "This kind missed most of the marks that were set before it was compared with measurements. Only its levels passed. The figures are HSE06's, mostly for Si, Ge and GaN, and no gate oxide or silicon nitride was checked.", "levels": "Passed in HSE06 and DD-r²SCAN, and missed in the other two. 55 of 57 were found, and missed by 0.13 eV on average (10% of the gap), and by up to 0.67. DD-r²SCAN's missed by 0.13, HISS's by 0.18 and r²SCAN's by 0.28. Differences within a host missed by 0.14 eV, which is 90% of their mean size, though those over 0.2 eV had the right sign in 93% of pairs. The only three in oxides (Ga₂O₃ and ZnO) were all about 0.4 eV too shallow (34 to 71% of their depth). HSE06's gaps of GaN and AlN are 8% too narrow, and the other hybrids' 5 to 16% too wide. Oxides' gaps may be further off.", "relaxation_energies": "Missed. 20 were too large by 0.17 eV on average (53% of the measured mean), as an offset and not a factor, and the other hybrids' were larger still. In GaN about 0.07 eV of that comes from how the measured ones are defined. Changes within a host were good to 28%, and those over 0.1 eV had the right sign in 96% of pairs. Ten phonon energies were 37% too low, largely as they leave out the ions beyond the cell.", "light": "Missed. All 16 energies were too low, by 0.45 eV on average (17%; DD-r²SCAN's missed by 12% and HISS's by 11%) and by up to 1.3 in ZnO, though changes over 0.2 eV within a host all had the right sign. Ten widths in GaN were within 11% on average, but their order was unreliable.", "cross_sections": "Missed badly. 30 of 44 got a value. The 16 that release under three times their relaxation energy were off by a median factor of 10, and by up to 10⁵. The other 14 were off by a median factor of about 6,000, and by up to 10¹⁰ or more, nearly all too low, as were all 7 at attractive centres.", "barriers": "Missed. The cross-sections' own had a value for only 11, which missed by 0.02 eV on average, or as much as their size. Of the 16 classical barriers on the curves, 8 were under 0.1 eV, and the rest were 0.12 to 2.3 eV. So a high barrier or a small cross-section here doesn't show that the real capture is slow."}, "known_error": "A random sample, of 69 levels of 25 defects, was repeated in HSE06 in a cell about twice as large, at one k-point. In gaps over 2 eV the levels moved by 0.3% of the gap on average, the relaxation energies by 1.5% of their mean and the barriers by 5% of theirs. In narrower gaps those were 1.3%, 7% and 27%, the last mostly in a few cases. Cross-sections typically moved under twofold, but at worst by over 10⁵ (in Ge). By the later, fuller set of those repeats, about one in nine distances between the minima, and one in seven Huang–Rhys factors, moved by 10% or more. Searching 26 crossings in all coordinates changed their barriers by about 20% of their mean, and lowered 5 by over 0.1 eV. In a small cell, VASP's HSE06 repeated 172 sums of the two relaxation energies to 0.3% of their mean in the wider gaps, and to 0.5% in the narrower. In one more it ended in another electronic state, and was 55% higher. A barrier that rests on an extended curve is rough. Searching 61 defects again, with three times the random moves, found a lower state at 7 of their 183 stable charges (4%).", "definitions": "Q is the mass-weighted distance along the straight line from the higher charge's minimum (x = 0) to the lower's (x = 1). A charge's relaxation energy is its energy at the other's structure above its own minimum. Its phonon energy is from the cell's curvature along Q about that minimum, and its Huang–Rhys factor counts the phonons in its relaxation. A barrier on the curves is the least classical energy at which the two states meet, with the carrier at its band's edge. Tunnelling or a crossing off the line can make a real activation energy far lower, and a repulsive centre's field adds to it. Marcus's is (released − λ)²/4λ, for the mean relaxation energy λ, where the two are within twofold. A capture is inverted if it releases more than the final charge's relaxation energy. Light's energies are vertical ones, between the level and that band's edge. They're given where they lie in the gap and both charges keep the carrier on the defect, and don't show that it glows. A width is at half height, for a Gaussian. It takes one vibration along the line for all those in the cell, and so is narrower than they would give wherever soft and stiff ones both take part. A cross-section is for direct capture by many phonons alone, into one final structure, and is the coefficient over √(3kT/m), with the density-of-states mass. It leaves out capture through excited or hydrogen-like states, other vibrations, Auger capture and light, so a real one can be far larger. The carrier is taken to be in its band, though many oxides trap holes by themselves. A host's atom between the sites, with an empty site beside it, has sometimes just swung aside by about 1 Å, with its bonds whole. A small v is a vacancy.", "band_gap_eV": {"HSE06": 5.59, "DD-r²SCAN": 6.65, "HISS": 6.62, "r²SCAN": 4.91}, "level_above_valence_band_eV": {"HSE06": 4.79, "DD-r²SCAN": 5.29, "HISS": 5.33, "r²SCAN": 4.18}, "distance_between_the_minima_u½Å": {"HSE06": 1.78, "DD-r²SCAN": 1.84, "HISS": 1.88, "r²SCAN": 1.73}, "longest_move_of_an_atom_Å": {"HSE06": 0.16, "DD-r²SCAN": 0.16, "HISS": 0.17, "r²SCAN": 0.15}, "part_of_each_relaxation_energy_from_ions_beyond_the_cell_eV": 0.2, "states": [{"charge": 0, "net_spin_μB": 1, "structure_in_HSE06": "One Zr lies on a 4-fold site of Al, with 5 N at 2.05 to 2.78 Å. One Sc lies on a 4-fold site of Al, with 4 N at 2.04 to 2.09 Å. Those two atoms are 2.99 Å apart.", "relaxation_energy_eV": {"HSE06": 0.76, "DD-r²SCAN": 0.82, "HISS": 0.84, "r²SCAN": 0.75}, "phonon_energy_meV": {"HSE06": 38, "DD-r²SCAN": 38, "HISS": 38, "r²SCAN": 38}, "Huang_Rhys_factor": {"HSE06": 17.0, "DD-r²SCAN": 18.0, "HISS": 19.0, "r²SCAN": 16.0}}, {"charge": -1, "net_spin_μB": 2, "structure_in_HSE06": "One Zr lies 0.38 Å from a 4-fold site of Al, with 5 N at 2.09 to 2.71 Å. One Sc lies on a 4-fold site of Al, with 4 N at 2.07 to 2.12 Å. Those two atoms are 2.79 Å apart.", "relaxation_energy_eV": {"HSE06": 0.74, "DD-r²SCAN": 0.82, "HISS": 0.83, "r²SCAN": 0.73}, "phonon_energy_meV": {"HSE06": 39, "DD-r²SCAN": 41, "HISS": 40, "r²SCAN": 40}, "Huang_Rhys_factor": {"HSE06": 16.0, "DD-r²SCAN": 17.0, "HISS": 17.0, "r²SCAN": 15.0}}], "electron_capture": {"reaction": "Sc_Al–Zr_Al(0) + e⁻ → Sc_Al–Zr_Al(-1)", "centre": "neutral", "energy_released_eV": {"HSE06": 0.8, "DD-r²SCAN": 1.36, "HISS": 1.28, "r²SCAN": 0.73}, "barrier_on_the_curves_eV": {"HSE06": 0.0, "HISS": 0.07, "r²SCAN": 0.0}, "Marcus's_barrier_eV": {"HSE06": 0.0, "DD-r²SCAN": 0.09, "HISS": 0.06, "r²SCAN": 0.0}, "emitted_light_eV": {"HSE06": 0.06, "DD-r²SCAN": 0.55, "HISS": 0.46}, "absorbed_light_that_frees_the_carrier_eV": {"HSE06": 1.57, "DD-r²SCAN": 2.18, "HISS": 2.13, "r²SCAN": 1.48}, "doubts_on_the_cross_section": "The coupling along the line is very weak, as it is where symmetry forbids it, so other vibrations, or a band just past the edge, may carry the capture.", "direct_multiphonon_cross_section_at_300_K_cm²": {"HSE06": 1.7e-17, "DD-r²SCAN": 2.4e-18, "HISS": 4.5e-18, "r²SCAN": 1.6e-17}, "its_range_among_the_hybrids_in_decades": 0.9, "in_HSE06": {"coupling_eV_per_u½Å": 0.002, "coupling_taken_at": "Sc_Al–Zr_Al(-1)", "Sommerfeld_factor_at_300_K": 1.0, "coefficient_at_300_K_cm³_per_s": 3.7e-10, "cross_section_cm²": {"150 K": 2.6e-17, "450 K": 1.3e-17}, "its_activation_energy_near_300_K_eV": -0.02}}, "hole_capture": {"reaction": "Sc_Al–Zr_Al(-1) + h⁺ → Sc_Al–Zr_Al(0)", "centre": "attractive", "energy_released_eV": {"HSE06": 4.79, "DD-r²SCAN": 5.29, "HISS": 5.33, "r²SCAN": 4.18}, "barrier_rests_on_an_extended_curve_in": "HSE06, DD-r²SCAN, HISS and r²SCAN", "barrier_on_the_curves_eV": {"HSE06": "over 2.5", "DD-r²SCAN": "over 2.5", "HISS": "over 2.5", "r²SCAN": "over 2.5"}, "Marcus's_barrier_eV": {"HSE06": "over 2.5", "DD-r²SCAN": "over 2.5", "HISS": "over 2.5", "r²SCAN": "over 2.5"}, "emitted_light_eV": {"HSE06": 4.03, "DD-r²SCAN": 4.46, "HISS": 4.49, "r²SCAN": 3.42}, "its_width_at_0_K_eV": {"HSE06": 0.5, "DD-r²SCAN": 0.51, "HISS": 0.52, "r²SCAN": 0.5}, "absorbed_light_that_frees_the_carrier_eV": {"HSE06": 5.53, "DD-r²SCAN": 6.1, "HISS": 6.16}, "doubts_on_the_cross_section": "In HSE06 the capture releases over three times its relaxation energy, where one vibration gives far too little, and other routes usually take over. The coupling along the line is very weak, as it is where symmetry forbids it, so other vibrations, or a band just past the edge, may carry the capture. An attractive centre often captures much faster through its hydrogen-like states.", "direct_multiphonon_cross_section_at_300_K_cm²": {"HSE06": "under 1e-24", "DD-r²SCAN": "under 1e-24", "HISS": "under 1e-24", "r²SCAN": "under 1e-24"}, "in_HSE06": {"coupling_eV_per_u½Å": 0.0003, "coupling_taken_at": "Sc_Al–Zr_Al(0)", "Sommerfeld_factor_at_300_K": 16.0}}, "agreement_between_methods": {"the_level_lies": {"in the gap's upper half": "HSE06, DD-r²SCAN, HISS and r²SCAN"}, "the_lower_barrier_on_the_curves_is": {"the electron's": "HSE06, DD-r²SCAN, HISS and r²SCAN"}, "the_electron's_capture_is": {"inverted": "HSE06, DD-r²SCAN and HISS", "not inverted": "r²SCAN"}, "the_hole's_capture_is": {"inverted": "HSE06, DD-r²SCAN, HISS and r²SCAN"}, "range_of_λ_among_the_hybrids_as_percent_of_its_mean": 10}, "atoms_in_HSE06": {"orbital_that_takes_the_carrier": "By Löwdin's projections at x = 0.5 and one k-point, which can make like atoms differ, it has 52% on Zr1 (mostly d) and 15% on Sc1 (mostly d), and 2% on the half of the atoms that is furthest from the defect.", "bonds_and_near_distances_that_change_most_Å_from_0_to_-1": ["Zr1–Sc1 2.99 → 2.79", "N7–Zr1 2.195 → 2.303", "N6–Zr1 2.777 → 2.709", "N4–Zr1 2.054 → 2.117", "N3–Zr1 2.051 → 2.109", "Al1–N6 1.928 → 1.886", "N5–Sc1 2.073 → 2.113"], "columns": "atom | place at x = 0, in Å from the defect's middle | move to x = 1, in Å | moments at x = 0 and 1, in μB | Bader charges likewise", "nearest_atoms": ["Zr1 | -0.82 -0.48 1.16 | 0.09 0.05 -0.12 | 0.47 0.84 | 2.05 1.74", "Sc1 | 0.82 0.48 -1.16 | -0.03 -0.02 0.03 | 0.18 0.42 | 1.84 1.72", "N1 | 2.49 -0.54 -1.73 | 0.01 0.00 0.00 | 0.00 0.01 | -2.35 -2.38", "N2 | 0.79 2.44 -1.73 | 0.00 0.01 0.00 | 0.00 0.01 | -2.35 -2.38", "N3 | -2.52 0.60 0.75 | -0.04 -0.01 0.01 | 0.01 0.04 | -2.31 -2.36", "N4 | -0.75 -2.49 0.74 | -0.03 -0.04 0.01 | 0.01 0.04 | -2.31 -2.37", "N5 | 0.99 0.57 0.91 | 0.08 0.05 0.05 | 0.05 0.06 | -2.21 -2.24", "N6 | -0.94 -0.54 -1.62 | -0.04 -0.03 -0.04 | 0.02 0.05 | -2.38 -2.43", "N7 | -0.77 -0.44 3.35 | 0.01 0.01 -0.01 | 0.03 0.03 | -2.35 -2.38", "Al1 | -0.81 -0.47 -3.54 | -0.01 -0.01 0.00 | 0.01 0.01 | 2.48 2.48"]}, "curves_in_HSE06": {"columns": "x | Q in u½Å | the cell's energy in eV above its own minimum, of Sc_Al–Zr_Al(0) | of Sc_Al–Zr_Al(-1). Brackets mark a point that the curve leaves out, as one charge's electrons are changing their state there or before it, and a dash one that wasn't obtained.", "points": ["-2.32 | -4.13 | 2.445 | –", "-1.66 | -2.96 | 1.386 | –", "-1.07 | -1.91 | 0.591 | (1.856)", "-0.50 | -0.90 | 0.135 | 1.161", "0.00 | 0.00 | 0.000 | 0.541", "0.25 | 0.45 | 0.034 | 0.312", "0.50 | 0.89 | 0.138 | 0.142", "0.75 | 1.34 | 0.314 | 0.036", "1.00 | 1.78 | 0.563 | 0.000", "1.50 | 2.67 | 1.285 | 0.149", "1.99 | 3.54 | (2.237) | 0.611", "2.48 | 4.42 | – | 1.409", "2.99 | 5.32 | – | 2.608"]}, "host_crystal": {"primitive_cell_Å": ["3.1071 0.0000 0.0000", "-1.5536 2.6908 0.0000", "0.0000 0.0000 4.9789"], "supercell_matrix": [[-4, 0, 0], [1, -2, 2], [2, 5, 0]], "nearest_image_Å": 12.4, "means_over_directions_in_r²SCAN": {"optical_permittivity": 4.24, "static_permittivity": 8.23, "mean_longitudinal_optical_phonon_meV": 113}, "masses_of_one_band_and_valley_in_HSE06": {"electron": {"density_of_states": 0.3, "harmonic_mean": 0.3}, "hole": {"density_of_states": 1.6, "harmonic_mean": 0.64}}}, "run_times": ["HSE06 relaxation and search for lower electronic states in our DFT code, 3 runs (160 atoms): 23 to 31 s each on one H100.", "HSE06 in our DFT code: both charges' relaxations, the points of both curves, and the searches for lower electronic states (160 atoms): 154 s on one H100.", "HSE06 relaxation of the perfect supercell, and band edges in the primitive cell, in our DFT code (160 atoms): 16 s on one H200.", "HSE06 electron–phonon couplings with the band edges in our DFT code (160 atoms): 103 s on one H100.", "DD-r²SCAN in our DFT code: both charges' relaxations, the points of both curves, and the searches for lower electronic states (160 atoms): 235 s on one H100.", "DD-r²SCAN relaxation of the perfect supercell, and band edges in the primitive cell, in our DFT code (160 atoms): 17 s on one H200.", "HISS in our DFT code: both charges' relaxations, the points of both curves, and the searches for lower electronic states (160 atoms): 245 s on one H100.", "HISS relaxation of the perfect supercell, and band edges in the primitive cell, in our DFT code (160 atoms): 34 s on one H200.", "r²SCAN in our DFT code: both charges' relaxations, the points of both curves, and the searches for lower electronic states (160 atoms): 711 s on 32 vCPUs (AMD EPYC 9755).", "r²SCAN relaxation of the perfect supercell, and band edges in the primitive cell, in our DFT code (160 atoms): 12 s on one H200."]}